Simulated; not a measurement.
{"formula": "La12AlSi5", "space_group": "Immm", "property": "plasma frequency and Fermi velocity", "method": {"name": "r²SCAN", "program": "The DFT code and BoltzTraP2 26.3.1", "known_error": "In our tests on 28 metals, its plasma frequencies missed the measured ones by 13% in the median and were mostly too high, most of all in the magnets Fe and FeSn, at 1.7 and 2.6 times the measured."}, "notes": ["BoltzTraP2 interpolated the bands from 200 irreducible k-points. The sums over the Fermi surface are at 300 K, without spin–orbit coupling. The plasma frequency is Drude's, unscreened. All electrons are taken to have one mean free path λ, which isn't calculated. Correlations that make electrons heavier are left out."], "values": {"plasma_frequency_eV": 1.45, "rms_fermi_velocity_1e5_m_per_s": 1.79, "resistivity_times_mean_free_path_1e-16_ohm_m2": 45.6, "lowest_plasma_frequency_eV": 1.32, "highest_plasma_frequency_eV": 1.55, "resistivity_times_mean_free_path_along_best_axis_1e-16_ohm_m2": 40.5, "resistivity_times_mean_free_path_along_worst_axis_1e-16_ohm_m2": 56.4}, "structure": {"cell": {"a": 9.932, "b": 10.327, "c": 10.666}, "sites": [["La", "8l", 0, 0.1983, 0.2607], ["La", "8m", 0.289, 0, 0.178], ["La", "8n", 0.2358, 0.3225, 0], ["Al", "2a", 0, 0, 0], ["Si", "2c", 0.5, 0.5, 0], ["Si", "4h", 0, 0.3806, 0.5], ["Si", "4j", 0.5, 0, 0.3887]], "relaxed_in": "r²SCAN", "starting_structure": "a calculated one from the Alexandria database"}, "ground_state": {"method": "r²SCAN", "program": "dft", "energy_above_hull_meV_per_atom": 34, "magnetic_order": "none"}, "notes_on_the_results": {"notes": ["The plasma frequency is 1.55 eV along c, 1.48 along b and 1.32 along a, with a root mean square of 1.45. On their own k-mesh, these sums have 0.77 states per eV and atom at the Fermi level.", "The resistivity times λ is 40.5 × 10⁻¹⁶ Ω m² along c, 42.9 along b and 56.4 along a, with a harmonic mean of 45.6."]}, "run_times": {"this_property": ["r²SCAN single point with band energies, 5 runs (18 atoms, 96 k-points): from 23 s (bands at 38 k-points) to 66 s (bands at 320 k-points) on 16 vCPUs (AMD EPYC), summing to 3.9 min.", "BoltzTraP2, band interpolation and Boltzmann transport, 3 runs (18 atoms): from 4 s (12 bands, 89 irreducible k-points) to 5 s (12 bands, 200 irreducible k-points) on 4 vCPUs (AMD EPYC), summing to 14 s.", "Together these used 63 vCPU-minutes."]}}